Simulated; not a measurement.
{"formula": "Co2Ge", "space_group": "P6_3/mmc", "property": "electron–phonon coupling and superconductivity", "method": {"name": "An attempt at harmonic phonons and their coupling to the electrons by linear response in r²SCAN, without spin–orbit coupling", "program": "dft", "known_error": "In our tests, several metals that have been made had an imaginary phonon in PBEsol, and of the 48 that didn't, three had one in r²SCAN."}, "notes": ["The run wasn't on the structure given, but on the one to which it relaxes again in r²SCAN without moments.", "The remaining notes are on the crystal's structure and ground state.", "A real form can lie above another if it is made at high pressure or temperature. DFT can also misrank two forms, as r²SCAN puts rutile above anatase, and hcp Co above bcc.", "r²SCAN puts the magnetic metals Cr, Fe and Co too low in energy beside many of their compounds, so one that has been made can seem unstable, most of all where that element is among its competing phases.", "r²SCAN can give a metal moments that are too large, or that the real one lacks, and can choose the wrong order."], "caution": "The crystal's structure or ground state is in some doubt; see the notes after the results.", "values": {"electron_phonon_coupling_lambda": null, "superconducting_temperature_K": null}, "structure": {"cell": {"a": 4.034, "c": 4.901}, "sites": [["Co", "2a", 0, 0, 0], ["Co", "2c", "1/3", "2/3", 0.25], ["Ge", "2d", "1/3", "2/3", 0.75]], "relaxed_in": "r²SCAN", "starting_structure": "a calculated one from the Materials Project"}, "ground_state": {"method": "r²SCAN", "program": "dft", "energy_above_hull_meV_per_atom": 138, "magnetic_order": "antiferromagnetic"}, "notes_on_the_results": {"notes": ["No value is given. The ground state has moments, which a run in PBEsol didn't keep, and this calculation is of the crystal without them.", "In r²SCAN it has an imaginary harmonic phonon, of 8.4i meV at q = (0.33, 0, 0) in the reciprocal axes of the cell that is given. The crystal may distort, or be held by its atoms' own motion, or the functional may be wrong. In that phonon, Co has 77% of the atoms' mean square displacement and Ge 23%. That displacement is 75% along c and 25% in the plane of a and b. Of the mean square motion between Co and its nearest neighbours (Co and Ge), 15% is along the bonds and the rest across them. The run stops at the first phonon past about 2.5i meV, so any that it hadn't reached may be more strongly imaginary.", "The remaining notes are on the crystal's structure and ground state.", "Another structure of this formula, one from the Materials Project in space group Pnma, lies 56 meV per atom below the crystal.", "In its magnetic order, a distortion strains the crystal by up to 1.3% and shifts atoms by up to 0.09 Å, which is averaged out in the structure that is given."]}, "run_times": {"this_property": ["r²SCAN single point, 2 runs (6 atoms): 5 s (180 k-points) and 9 s (1,690 k-points) on 4 vCPUs (AMD EPYC).", "r²SCAN relaxation (6 atoms, 648 k-points, 6 steps): 12 s on 4 vCPUs (AMD EPYC).", "r²SCAN DFPT electron–phonon coupling with its ground state, Boltzmann resistivity and Eliashberg equations, stopped early after an imaginary phonon (6 atoms, 9×9×9 k-mesh, 3×3×3 q-mesh): 13 min on 60 vCPUs (Intel Xeon).", "Together these used 13 vCPU-hours."]}}